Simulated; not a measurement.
{"formula": "Sr2GaRhO5", "space_group": "Cmc2_1", "property": "elastic stiffness", "method": {"name": "r²SCAN, from the stresses under strains of about 1% with the atoms relaxed, at 0 K", "program": "dft", "known_error": "In our tests of r²SCAN on semiconductors and insulators without moments, the bulk modulus was typically 6% from the measured one (167 crystals), and the shear modulus 4%, mostly too high (57)."}, "notes": ["The constants are the independent ones, in Voigt's notation, with x along a and y in the plane of a and b.", "The first three moduli are a polycrystal's, as Hill's means of Reuss's and Voigt's bounds, and they give the sound speeds and the Debye temperature. The hydrostatic bulk modulus is a single crystal's, in the limit of zero pressure. The minimum conductivity is Cahill's estimate of what vibrations alone would carry in the same solid fully disordered, at high temperature, and isn't the crystal's.", "An elastically stable crystal can still have unstable vibrations.", "The remaining notes are on the crystal's structure and ground state.", "In our tests on compounds of Rh, Ir, Pd, Pt or Au with oxygen or a halogen, the gap in r²SCAN was typically 30 to 50% narrower than HSE06's, which may itself be too wide."], "structure": {"cell": {"a": 3.309, "b": 13.297, "c": 10.473}, "sites": [["Sr", "4a", 0, 0.1047, 0], ["Sr", "4a", 0, 0.1464, 0.3796], ["Ga", "4a", 0, 0.4719, 0.229], ["Rh", "4a", 0, 0.2128, 0.6626], ["O", "4a", 0, 0.0589, 0.6473], ["O", "4a", 0, 0.2814, 0.0399], ["O", "4a", 0, 0.3177, 0.2811], ["O", "4a", 0, 0.3775, 0.6805], ["O", "4a", 0, 0.4936, 0.8974]], "relaxed_in": "r²SCAN", "starting_structure": "a calculated one from the Alexandria database"}, "values": {"bulk_modulus_GPa": 109, "shear_modulus_GPa": 58.7, "young_modulus_GPa": 149, "poisson_ratio": 0.27, "elastically_stable": true, "elastic_constants_GPa": {"C11": 261, "C12": 82.0, "C13": 53.3, "C22": 267, "C23": 86.8, "C33": 111, "C44": 59.0, "C55": 49.9, "C66": 62.4}, "density_g_per_cm3": 6.17, "hydrostatic_bulk_modulus_GPa": 97.9, "bulk_modulus_bounds_GPa": [97.9, 120], "shear_modulus_bounds_GPa": [55.3, 62.1], "universal_anisotropy_index": 0.84, "bulk_over_shear_modulus": 1.86, "young_moduli_along_x_y_z_GPa": [227, 192, 80.1], "linear_compressibilities_along_x_y_z_per_TPa": [2.1, 0.68, 7.44], "longitudinal_sound_speed_km_per_s": 5.51, "transverse_sound_speed_km_per_s": 3.08, "mean_sound_speed_km_per_s": 3.43, "debye_temperature_K": 437, "minimum_lattice_thermal_conductivity_W_per_m_K": 1.2}, "ground_state": {"method": "r²SCAN", "program": "dft", "energy_above_hull_meV_per_atom": 46, "magnetic_order": "none"}, "run_times": {"this_property": ["r²SCAN relaxation in a fixed cell for the elastic constants, 7 runs (18 atoms, 96 k-points): from 7 s (2 steps) to 57 s (6 steps) on 16 vCPUs, summing to 3.2 min."]}}